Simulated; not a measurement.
{"title": "H(g) + SiH₃* → SiH₂* + H₂(g), at a surface C atom on otherwise H-covered diamond(111)", "sort": "abstraction by a radical", "process": "epitaxy on diamond from the vapour, or its doping, pretreatment or contamination", "equation": "H(g) + SiH₃* → SiH₂* + H₂(g)", "surface": "H-covered diamond(111): unreconstructed. Each dangling bond bears H, except at the reacting site. The site is two neighbouring top atoms (C and C), of which the first bears SiH₃ and the second H. The step takes place at the first of those two atoms. In the equation, * marks a group on the surface.", "molecules": ["atomic hydrogen"], "series": [{"series": "abstraction by a radical, as the reaction changes (crystal: diamond; face: (111); cover of the other sites: H; other atom's group: H; at a surface C atom)", "what_changes": "the reaction", "here": "H(g) + SiH₃* → SiH₂* + H₂(g)"}, {"series": "abstraction by a radical, as the face changes (reaction: H(g) + SiH₃* → SiH₂* + H₂(g); crystal: diamond; cover of the other sites: H; other atom's group: H; at a surface C atom)", "what_changes": "the face", "here": "(111)"}], "method": {"slab": "The slab has 6 atomic layers, and was built at the bulk's r²SCAN+rVV10 lattice constants. Its lowest two layers are held, as is the underside's ending of H. The top's reconstruction and cover were chosen, and weren't tested against others. For this record DFT relaxed all but the 48 held atoms of the slab's 131 (SiC₉₆H₃₄), in a periodic cell of 10.06 by 10.06 Å at 120° (0.88 nm²) that is 22.5 Å high.", "dft": "Plane-wave PAW DFT in our DFT code, with a cutoff of 510 eV (around which the plane waves fade out), a 2×2 mesh of k-points shifted from Γ by 0.5 and 0.5 of a step, Gaussian smearing of 0.02 eV and a dipole correction. Each gas is one molecule in a box, at the same cutoff. Structures were converged on r²SCAN+rVV10's own forces, to 0.03 eV/Å unless a doubt says otherwise, by our optimiser, in which a learned potential only chooses the next point. Each energy is then a single point with a search for lower electronic states, magnetic ones included. The values in HSE06-D3(BJ), rev-vdW-DF2, RPBE and ωB97M-V are such single points on r²SCAN+rVV10's structures, and not those methods' own minima or saddles. RPBE has no dispersion term, so can put a state that dispersion binds, as it does a large adsorbed molecule, far too high.", "search": "The radical was set down by rule at the most open site, and the path was sought in DFT from there. That came after searches with a learned potential had given no path. Each saddle has a negative curvature in DFT, and was followed down on both sides. Another path, or another reaction altogether, may exist.", "clusters": "A value “on a cluster” is the slab's in ωB97M-V, plus the named method's less ωB97M-V's on CH7Si, which is cut from each structure around the reacting atoms, with H on its 3 cut bonds. A gas is its own cluster. Those runs are our DFT code's, all-electron and scalar-relativistic, with the functionals in x2c-TZVPPall with added diffuse functions, and with no counterpoise correction. CCSD(T) is on restricted Hartree–Fock orbitals, with a frozen core and frozen natural orbitals, in x2c-TZVPPall, and MP2 adds the step to x2c-QZVPPall with diffuse functions, without extrapolating. Whatever the cluster leaves out, such as most of a molecule's binding by dispersion, stays the hybrid's. As a test of the cut, the change from r²SCAN+rVV10 to ωB97M-V in the reaction energy differs by 0.03 eV between cluster and slab, or 3% of that value.", "zero_point_terms": "They are harmonic, from the vibrations of 6 atoms at and around the reacting bonds, with all the others held. Each is for r²SCAN+rVV10's own states, and needn't suit a method whose value is between others.", "warnings": "The optimiser's points go through the program's interface for dynamics, which can warn of a trajectory's energy whenever the search jumps to an unrelated structure. A real change of electronic state at a given structure shows against its single point, and is then listed as a doubt."}, "known_errors": ["This sort of step missed our check against measurements. Against 3 measured activation energies for an H atom to take hydrogen from silicon or diamond, with zero-point terms added and the lowest of our mechanisms for each, r²SCAN+rVV10 was off by 0.15 eV on average (131% of their mean size), and too low in each. Most of that error is diamond's, as silicon has almost no barrier.", "On our structures, mostly of non-metals, VASP's single points repeated 133 of r²SCAN+rVV10's barriers to 0.008 eV on average (1% of their mean size), and 159 reaction energies to 0.012 eV (1%). A finer k-mesh moved such values by under 0.01 eV on average (under 1%), and by 0.17 eV at most.", "Energies are electronic ones, extrapolated to no smearing, with no zero-point, thermal or entropy terms and no spin–orbit coupling. They hold for this slab and coverage, and the slab's size wasn't varied for this case."], "reacting_bonds": {"site_and_mechanism": "the radical bonds to the H atom", "bonds_to_form": ["H132–H129"], "bonds_to_break": ["Si128–H129"]}, "outcome": "One saddle was found on the path.", "values": [{"quantity": "barrier", "definition": "The energy of the saddle less that of the path's start. That minimum lies above the reactants apart in CCSD(T) on a cluster and ωB97M-V, so there the rise from the gas is larger.", "eV": {"r²SCAN+rVV10": 0.02, "CCSD(T) on a cluster": -0.05, "HSE06-D3(BJ)": -0.02, "rev-vdW-DF2": 0.02, "RPBE": 0.0, "ωB97M-V": -0.03}, "agreement": "The slab's 4 methods with dispersion lie on both sides of zero, and span 0.05 eV.", "zero_point_term_to_add_eV": {"r²SCAN+rVV10": -0.02}}, {"quantity": "saddle's energy from the gas", "definition": "The energy of the saddle less that of the reactants apart. It's negative where the saddle lies below the gas's level.", "eV": {"r²SCAN+rVV10": -0.1, "CCSD(T) on a cluster": 0.02, "HSE06-D3(BJ)": -0.01, "rev-vdW-DF2": -0.1, "RPBE": 0.09, "ωB97M-V": 0.06}, "agreement": "The slab's 4 methods with dispersion disagree on the sign, and span 0.16 eV. RPBE, without dispersion, has the opposite sign to r²SCAN+rVV10.", "zero_point_term_to_add_eV": {"r²SCAN+rVV10": 0.01}}, {"quantity": "reverse barrier", "definition": "The energy of the saddle less that of the path's end.", "eV": {"r²SCAN+rVV10": 0.76, "CCSD(T) on a cluster": 0.75, "HSE06-D3(BJ)": 0.75, "rev-vdW-DF2": 0.85, "RPBE": 0.97, "ωB97M-V": 0.71}, "agreement": "The slab's 4 methods with dispersion span 0.14 eV, or 18% of r²SCAN+rVV10's value.", "zero_point_term_to_add_eV": {"r²SCAN+rVV10": -0.04}}, {"quantity": "largest rise", "definition": "Each method's own largest rise from one state to a later one, between the reactants and the products, among the states that it calculated. In r²SCAN+rVV10 it's from the path's end to the products apart.", "eV": {"r²SCAN+rVV10": 0.04, "CCSD(T) on a cluster": 0.07, "HSE06-D3(BJ)": 0.06, "rev-vdW-DF2": 0.05, "RPBE": 0.09, "ωB97M-V": 0.08}, "agreement": "The slab's 4 methods with dispersion span 0.04 eV.", "zero_point_term_to_add_eV": {"r²SCAN+rVV10": -0.05}}, {"quantity": "adsorption energy", "definition": "The energy of the path's start less that of the reactants apart. It's negative where the gas binds, before it reacts. That state is only where the aimed path led.", "eV": {"r²SCAN+rVV10": -0.11, "CCSD(T) on a cluster": 0.07, "HSE06-D3(BJ)": 0.01, "rev-vdW-DF2": -0.13, "RPBE": 0.09, "ωB97M-V": 0.08}, "agreement": "The slab's 4 methods with dispersion disagree on the sign, and span 0.21 eV, or 191% of r²SCAN+rVV10's value. RPBE, without dispersion, has the opposite sign to r²SCAN+rVV10. CCSD(T) on a cluster has the opposite sign to r²SCAN+rVV10.", "zero_point_term_to_add_eV": {"r²SCAN+rVV10": 0.04}}, {"quantity": "reaction energy", "definition": "The energy of the products apart less that of the reactants apart. It's negative where the step releases energy. The surface after was relaxed from this path's end, and may not be in its lowest form.", "eV": {"r²SCAN+rVV10": -0.81, "CCSD(T) on a cluster": -0.67, "HSE06-D3(BJ)": -0.7, "rev-vdW-DF2": -0.91, "RPBE": -0.89, "ωB97M-V": -0.6}, "agreement": "The slab's 4 methods with dispersion agree on the sign, and span 0.31 eV, or 38% of r²SCAN+rVV10's value. RPBE, without dispersion, has the same sign as r²SCAN+rVV10.", "zero_point_term_to_add_eV": {"r²SCAN+rVV10": 0.0}}, {"quantity": "reaction energy before anything leaves", "definition": "The energy of the path's end less that of the reactants apart.", "eV": {"r²SCAN+rVV10": -0.86, "CCSD(T) on a cluster": -0.73, "HSE06-D3(BJ)": -0.76, "rev-vdW-DF2": -0.96, "RPBE": -0.88, "ωB97M-V": -0.65}, "agreement": "The slab's 4 methods with dispersion agree on the sign, and span 0.31 eV, or 36% of r²SCAN+rVV10's value. RPBE, without dispersion, has the same sign as r²SCAN+rVV10.", "zero_point_term_to_add_eV": {"r²SCAN+rVV10": 0.05}}, {"quantity": "desorption energy of what leaves", "definition": "The energy of the products apart less that of the path's end. It includes the surface's relaxation afterwards, and no barrier to it was searched for.", "eV": {"r²SCAN+rVV10": 0.04, "CCSD(T) on a cluster": 0.06, "HSE06-D3(BJ)": 0.06, "rev-vdW-DF2": 0.05, "RPBE": -0.02, "ωB97M-V": 0.05}, "agreement": "The slab's 4 methods with dispersion agree on the sign, and span 0.02 eV.", "zero_point_term_to_add_eV": {"r²SCAN+rVV10": -0.05}}], "notes": ["No rate is given, since the barrier or the vibrations that were calculated don't support one."], "states": {"about": "All of these are r²SCAN+rVV10's, unless a key names another method. An atom's number is its place in the cell, and a bonded neighbour is any atom within about 1.3 times the sum of the covalent radii, which at a saddle can be a mere contact. Energies count from the surface before the step, with any arriving gas far away. An imaginary wavenumber is from DFT's curvature along a direction that the optimiser's model gave, so its size is a lower limit. Stiff vibrations are the harmonic ones above 1300 cm⁻¹, of the atoms around the reacting bonds alone. Atoms' moments are Hirshfeld's. A slab's gap and edges are those of the whole thin slab at its k-points, surface states and underside included, so they aren't the material's own. Those points omit Γ, so they can overstate even the slab's gap, and serve only to compare states. Where a molecule has no bound empty level, its LUMO is a state of its box. The dipole is the whole cell's, and is positive where its positive end is on top.", "in_order": [{"state": "the surface before the step", "is": "a minimum", "lengths_Å": {"Si128–H129": 1.48}, "stiff_vibrations_per_cm": [2219, 2220, 2228], "bonded_neighbours_Å": {"Si128": "H131 1.48, H129 1.48, H130 1.48, C6 1.96", "H129": "Si128 1.48"}, "bader_charges_e": {"Si128": 2.74, "H129": -0.7}, "gap_eV": {"r²SCAN+rVV10": 3.42, "HSE06-D3(BJ)": 3.82}, "band_edges_from_the_vacuum_eV": {"r²SCAN+rVV10": {"highest_filled": -4.24, "lowest_empty": -0.81}, "HSE06-D3(BJ)": {"highest_filled": -4.69, "lowest_empty": -0.86}}, "dipole_e_Å": -0.19}, {"state": "the arriving gas", "is": "an atom of H", "bonded_neighbours_Å": {"H132": "none"}, "bader_charges_e": {"H132": 0.0}, "moments_muB": {"molecule": 1.0, "H132": 1.0}}, {"state": "the path's start", "is": "a minimum", "energy_eV": -0.11, "lengths_Å": {"H132–H129": 2.75, "Si128–H129": 1.48}, "stiff_vibrations_per_cm": [2219, 2221, 2230], "bonded_neighbours_Å": {"Si128": "H129 1.48, H130 1.48, H131 1.48, C6 1.96", "H129": "Si128 1.48", "H132": "none"}, "bader_charges_e": {"Si128": 2.74, "H129": -0.7, "H132": -0.05}, "moments_muB": {"cell": 1.0, "H132": 0.75}, "gap_eV": {"r²SCAN+rVV10": 1.24, "HSE06-D3(BJ)": 2.24}, "dipole_e_Å": -0.27}, {"state": "the saddle", "is": "a saddle", "energy_eV": -0.1, "lengths_Å": {"H132–H129": 2.04, "Si128–H129": 1.49}, "angles_deg": {"Si128–H129–H132": 164}, "imaginary_wavenumber_per_cm": 118, "stiff_vibrations_per_cm": [2142, 2217, 2223], "bonded_neighbours_Å": {"Si128": "H130 1.48, H131 1.48, H129 1.49, C6 1.96", "H129": "Si128 1.49", "H132": "none"}, "bader_charges_e": {"Si128": 2.73, "H129": -0.69, "H132": -0.02}, "moments_muB": {"cell": 1.0, "H132": 0.8}, "gap_eV": {"r²SCAN+rVV10": 1.22, "HSE06-D3(BJ)": 2.44}, "dipole_e_Å": -0.23}, {"state": "the path's end", "is": "a minimum", "energy_eV": -0.86, "lengths_Å": {"H132–H129": 0.74, "Si128–H129": 3.25}, "stiff_vibrations_per_cm": [2185, 2199, 4360], "bonded_neighbours_Å": {"Si128": "H130 1.49, H131 1.49, C6 1.96", "H129": "H132 0.74", "H132": "H129 0.74"}, "bader_charges_e": {"Si128": 2.04, "H129": 0.0, "H132": -0.01}, "moments_muB": {"cell": 1.0, "Si128": 0.67}, "gap_eV": {"r²SCAN+rVV10": 1.69, "HSE06-D3(BJ)": 2.28}, "dipole_e_Å": -0.22}, {"state": "the surface after the step", "is": "a minimum", "stiff_vibrations_per_cm": [2185, 2198], "bonded_neighbours_Å": {"Si128": "H131 1.49, H130 1.49, C6 1.96"}, "bader_charges_e": {"Si128": 2.03}, "moments_muB": {"cell": 1.0, "Si128": 0.69}, "gap_eV": {"r²SCAN+rVV10": 1.71, "HSE06-D3(BJ)": 2.31}, "band_edges_from_the_vacuum_eV": {"r²SCAN+rVV10": {"highest_filled": -4.31, "lowest_empty": -2.6}, "HSE06-D3(BJ)": {"highest_filled": -4.75, "lowest_empty": -2.44}}, "dipole_e_Å": -0.22}, {"state": "the leaving gas", "is": "a molecule of H₂", "lengths_Å": {"H132–H129": 0.74}, "stiff_vibrations_per_cm": [4432], "bonded_neighbours_Å": {"H129": "H132 0.74", "H132": "H129 0.74"}, "bader_charges_e": {"H129": 0.0, "H132": 0.0}, "homo_lumo_gap_eV": {"r²SCAN+rVV10": 10.91, "HSE06-D3(BJ)": 11.49}}]}, "structures": {"about": "Positions in Å of the reacting groups and the atoms that hold them, with the vacuum along +z. The slab is periodic in its plane, so two bonded atoms may be printed a cell apart. The minima and saddles are r²SCAN+rVV10's.", "the path's start": "C6 2.52 2.90 11.76; Si128 2.52 2.90 13.72; H129 2.49 4.26 14.30; H130 1.35 2.19 14.30; H131 3.71 2.25 14.30; H132 2.65 7.01 14.37", "the saddle": "C6 2.52 2.90 11.76; Si128 2.51 2.90 13.72; H129 2.55 4.27 14.31; H130 1.32 2.25 14.30; H131 3.68 2.19 14.30; H132 2.65 6.29 14.56", "the path's end": "C6 2.52 2.91 11.74; Si128 2.51 2.99 13.70; H129 2.53 5.87 15.20; H130 1.33 2.39 14.37; H131 3.71 2.41 14.37; H132 2.53 6.52 15.56"}, "run_times": ["relaxations with the learned potential PET-MAD and D3(BJ) (131 atoms): 55 s on 8 vCPUs (AMD EPYC).", "search for the step's paths with the learned potential PET-MAD and D3(BJ), 2 runs (132 atoms): 4,849 to 9,971 s each on 16 vCPUs (AMD EPYC).", "search for the lowest product with the learned potential PET-MAD and D3(BJ), 2 runs (132 atoms): 196 to 201 s each on 16 vCPUs (AMD EPYC).", "r²SCAN+rVV10 relaxation in our DFT code, with the learned potential PET-MAD choosing the steps, 4 runs (130 to 131 atoms): 36 to 309 s each on 16 vCPUs (AMD EPYC, Intel Xeon).", "r²SCAN+rVV10 single point in our DFT code, with a search for lower electronic states, 7 runs (130 to 132 atoms): 71 to 285 s each on 16 vCPUs (AMD EPYC 9755, Intel Xeon).", "r²SCAN+rVV10 relaxation of a molecule in our DFT code, with the learned potential PET-MAD choosing the steps, 3 runs (1 to 2 atoms): 14 to 35 s each on 8 vCPUs (AMD EPYC, Intel Xeon).", "r²SCAN+rVV10 single point of a molecule in our DFT code, with a search for lower electronic states, 3 runs (1 to 2 atoms): 16 to 34 s each on 8 vCPUs (AMD EPYC).", "rev-vdW-DF2 single point of a molecule in our DFT code, with a search for lower electronic states, 3 runs (1 to 2 atoms): 10 to 11 s each on 8 vCPUs (AMD EPYC).", "RPBE single point of a molecule in our DFT code, with a search for lower electronic states, 3 runs (1 to 2 atoms): 6 to 7 s each on 8 vCPUs (AMD EPYC).", "HSE06-D3(BJ) single point of a molecule in our DFT code, with a search for lower electronic states, 3 runs (1 to 2 atoms): 8 to 11 s each on 8 vCPUs (AMD EPYC).", "ωB97M-V single point of a molecule in our DFT code, with a search for lower electronic states, 3 runs (1 to 2 atoms): 18 to 90 s each on 8 vCPUs (AMD EPYC, Intel Xeon).", "rev-vdW-DF2 single point in our DFT code, with a search for lower electronic states, 3 runs (130 to 131 atoms): 38 to 134 s each on 16 vCPUs (AMD EPYC, Intel Xeon).", "RPBE single point in our DFT code, with a search for lower electronic states, 3 runs (130 to 131 atoms): 23 to 81 s each on 16 vCPUs (AMD EPYC, Intel Xeon).", "HSE06-D3(BJ) single point in our DFT code, with a search for lower electronic states (131 atoms): 234 s on 16 vCPUs (AMD EPYC).", "ωB97M-V single point in our DFT code, with a search for lower electronic states (131 atoms): 693 s on 16 vCPUs (AMD EPYC).", "HSE06-D3(BJ) single point in our DFT code, with a search for lower electronic states, 2 runs (130 to 131 atoms): 17 s each on one H100.", "ωB97M-V single point in our DFT code, with a search for lower electronic states, 2 runs (130 to 131 atoms): 28 to 35 s each on one H100.", "r²SCAN+rVV10 force constants by finite differences in our DFT code, 7 runs (130 to 132 atoms): 175 to 477 s each on 16 vCPUs (AMD EPYC).", "r²SCAN+rVV10 force constants by finite differences in our DFT code, 3 runs (1 to 2 atoms): 24 to 25 s each on 8 vCPUs (AMD EPYC).", "r²SCAN+rVV10 search for saddles and their ends in our DFT code, with the learned potential PET-MAD choosing the steps (132 atoms): 1,848 s on 16 vCPUs (AMD EPYC).", "rev-vdW-DF2 single points on 4 structures in our DFT code, with a search for lower electronic states (132 atoms): 288 s on 16 vCPUs (AMD EPYC).", "RPBE single points on 4 structures in our DFT code, with a search for lower electronic states (132 atoms): 288 s on 16 vCPUs (Intel Xeon).", "HSE06-D3(BJ) single points on 4 structures in our DFT code, with a search for lower electronic states (132 atoms): 74 s on one H100.", "ωB97M-V single points on 4 structures in our DFT code, with a search for lower electronic states (132 atoms): 198 s on one H100.", "single points of a molecule or a capped cluster in HSE06-D3(BJ), ωB97M-V, r²SCAN+rVV10, in a triple-zeta basis, in our DFT code, 7 runs (1 to 9 atoms): 2 to 6 s each on 8 vCPUs (AMD EPYC).", "CCSD(T) of a molecule or a capped cluster in a triple-zeta basis, with MP2 in a quadruple-zeta one, in our DFT code, 7 runs (1 to 9 atoms): 2 to 17 s each on 8 vCPUs (AMD EPYC)."]}